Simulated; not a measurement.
{"title": "A matched pair for the selective deposition of TaN: TaCl₅, with aniline as the inhibitor, on Cu(111) and on SiOCH", "precursor": "TaCl₅ [tantalum pentachloride]", "inhibitor": "aniline", "co-reactant": "NH₃ [ammonia]", "series": ["Selective deposition: each precursor, after aniline, on two surfaces. The first is bare Cu(111), and the second is methylated amorphous SiO₂ (a model of SiOCH), with 2.8 Si–CH₃ and 1.4 OH per nm²"], "method": "Plane-wave PAW DFT, on periodic slabs. Learned potentials quenched any glass and proposed the poses and paths, and r²SCAN+rVV10 refined the lowest, so it gives the structures, bond lengths and charges. The other functionals' energies are single points on those structures, with hybrids only where the slab has a gap. A lower pose or path may exist, and only a few sorts of first reaction were searched. On a layer those were up to three sorts at what is left of the surface, and one attack on the inhibitor.", "known_errors": "Such calculations failed our test of whether they predict a measured selectivity. A kinetic rule, which we fixed beforehand, turned their energies into a call of growth on one surface, on the other, or with no selectivity. It was right for 22 of 50 published cases (44%), where always saying “no selectivity” is right for 25. Of the 25 selective cases it got 6 and had 3 backwards, and it called 9 of the other 25 selective. Where all the functionals agreed it was right for 19 of 38. On 24 further cases it got 11, as does that same guess. This tests the slabs, the energies and that rule together, and says nothing of any one energy's accuracy. The simpler comparisons of rates that are given here weren't tested themselves, and neither they nor the methods' agreement should be read as a forecast of whether or where a film grows. Each surface is one small, ideal patch, which is taken to stay as it is. A rate is that of the most reactive site that was found, however scarce, so a face with few such sites can seem as reactive as one with many. Steps, grain boundaries, dirt, later reactions, the precursor's decomposition in the gas and the growth of nuclei are left out, so a ratio of first steps' rates isn't a film's selectivity. This method's transition states missed our check against measurements: r²SCAN+rVV10 put 18 of 19, mostly of small molecules on silicon and metals, lower against the gas than experiments do, and was off by 0.38 eV on average (76% of their mean size, or 3.7 decades in a rate at 250 °C), and rev-vdW-DF2 by 0.30 eV (59%). A second check judged r²SCAN+rVV10's mean errors by pass marks that we fixed beforehand. Its measurements are mostly of small molecules, and its desorptions mostly of weakly bound ones, near 200 K. The 55 free-energy barriers to desorption from metals were 22% off, mostly too high, which passes, but is no better than guessing one value for all (rev-vdW-DF2 was 30% off, mostly too low, and misses). Without Au and Ag r²SCAN+rVV10's error is 32%, which would miss. The 31 on bare oxides and graphite were 18% off, which passes (rev-vdW-DF2 was 29% off, and misses). The 20 prefactors of desorption were 1.5 decades off, mostly too high, which only just passes, but is no better than guessing one value for all. The 16 free-energy barriers to a first reaction on metals were 26% off, mostly too low, which misses (rev-vdW-DF2 was 26% off, mostly too low, and misses). The 14 free-energy barriers to a layer's decomposition on metals were 51% off, mostly too high, which misses, and is no better than guessing one value for all (rev-vdW-DF2 was 50% off, and misses). The worst was four times too high, in a perfect layer that left its fragments no free site, and 3 more layers gave no value. The 10 chances that a precursor reacts at a collision were 4.2 decades off, too high in 8, which misses, and is no better than guessing one value for all (rev-vdW-DF2 was 4.0 decades off, too high in 8, and misses). About half of those references are our estimates from the dose that saturates a face, whereas the calculation is for its best site. The 12 chances that H₂ or CH₄ reacts at a collision with a metal were 1.6 decades off, too high in 12, which passes (rev-vdW-DF2 was 1.0 decades off, too high in 10, and passes). The 43 full layers' densities were 27% off, which misses. On metals the outcome was right for 42 of 43 molecules that react on heating, and 18 of 27 that leave whole, which misses. Another 5 of its slowest cases hadn't ended. No rate was checked for a precursor of Mo, Ru or Hf, on a native oxide, or for any precursor on a layer. The SiOCH slab may not be in its lowest form. ", "definitions": "Energies are electronic ones, in eV, with no zero-point term. A binding energy, a top and a reaction energy count from the surface and the molecule apart, and are negative where they lie lower. A reaction's top is its highest saddle, or what stands in for one, and its products may lie higher still. Its barrier is that top above the whole molecule's bound state, as it's given. No barrier was searched between that state and the gas or a path's start, so the desorption barrier is taken as the binding's size. A reaction's values are those of the site where its path was followed, and its product may lie lower at another. A table of the fastest reaction's rates takes each method's own fastest at each temperature. But on a layer each reaction's way in from the gas was followed too, and gives the top where it's the harder step. A layer's loss counts from the intact layer, with any co-reactant apart. It's that of one of the better-held molecules, so a weaker one may go sooner, and the last ones later. A method that has no value for it is given r²SCAN+rVV10's in the fates. Those and the uptakes are a freshly dosed layer's, before any co-reactant. A star marks what is bound to the surface, and ·H a molecule or ligand that has taken up a hydrogen.", "rates": {"about": "Rates are by transition-state theory, from each named method's energies on r²SCAN+rVV10's structures, with a value for each temperature. The spread is the range of the methods' logarithms. rev-vdW-DF2 and optB88-vdW are close kin, so their agreement shows little. Gases are ideal, with their translation, rigid rotation, symmetry number and spin. Calculated vibrations are r²SCAN+rVV10's harmonic ones, of the whole molecule and of the surface's light atoms that it engages. A small imaginary one counts as real, and any under 50 cm⁻¹ is raised to that. Vibrations from the clean face are r²SCAN+rVV10's harmonic ones for the same sort of state without the inhibitor, so they leave out any entropy that crowding takes. Estimated vibrations come from a rule of ours, which turns a gas's rigid motions into soft vibrations and is fitted to calculated ones, so their prefactors are only typical ones. On 919 calculated states, most of them outside that fit, it misses the free energy's thermal part by 12% on average (about 13-fold in a rate at 280 °C), and by far more with bulky ligands, so it's shifted to match a like calculated state where there is one. Every site is taken to cover 0.2 nm², to match the calculated one, to ignore its neighbours and to trap each molecule that strikes it while it's empty. Desorption follows from that by detailed balance. “At once” marks a constant over kT/h, about 10¹³ s⁻¹, where this theory fails and no spread is given. A reaction's rate is how fast an unreacted site is converted for good, if that were its only reaction. A product can fall back until its by-product leaves, or until a further step uses it up, which is assumed to take a second. Only the time that a site spends unreacted is counted, so a rate can exceed that step's. A layer's group that leaves as a molecule counts as lost only once it's in the gas. An H atom that splits off an arriving molecule on a metal is assumed not to return. The rate includes the wait for a molecule, so it can't exceed the collisions, and methods that all reach that limit may still differ on the barrier. Tunnelling, other conformers and a weakly bound molecule's free gliding are left out, so the spread isn't the whole error. These are single steps on an ideal face, and not rates of growth.", "celsius": [250, 400, 550], "pressures_Pa": {"precursor": 10, "inhibitor": 100, "co-reactant": 100}}, "surfaces": {"Cu(111)": {"is": "bare Cu(111)", "work_function_eV": {"r²SCAN+rVV10": 4.93}}, "SiOCH": {"is": "methylated amorphous SiO₂ (a model of SiOCH), with 2.8 Si–CH₃ and 1.4 OH per nm²", "note": "This is one patch of 1.5 nm² of one glass, whose sites differ from each other and from other patches'. It has strained small rings, and hollows about 5 Å deep. Its methyls are all on top, where a real low-k film also has them inside, and often pores.", "slab's_band_edges_from_the_vacuum_eV": {"r²SCAN+rVV10": {"highest_filled": -7.73, "lowest_empty": -1.43}, "HSE06-D3(BJ)": {"highest_filled": -8.57, "lowest_empty": -1.24}}}}, "precursor_on_the_clean_surfaces": {"Cu(111)": {"cell": "0.88 nm², 64 atoms before the gas, 4×4 k-points and 510 eV", "whole_molecule": {"held_by": "3 bonds between its Ta and the face's Cu and 6 bonds between its Cl and the face's Cu", "shortest_distances_Å": {"its Ta to the face's Cu": 2.52, "its Cl to the face's Cu": 2.42}, "its_most_stretched_bond": "Ta–Cl, by 10%", "bader_charge_of_the_bound_molecule_e": -0.6, "binding_energy_eV": {"r²SCAN+rVV10": -1.61, "rev-vdW-DF2": -0.98, "optB88-vdW": -1.0, "spread": "0.63 eV (39%)"}, "vibrations": "calculated", "desorption": {"log10_prefactor_per_second_at_400_C": 16.3, "log10_rate_constant_per_second": {"r²SCAN+rVV10": [2.1, 5.3, 7.3], "rev-vdW-DF2": [8.1, 10.0, 11.1], "optB88-vdW": [8.0, 9.9]}}}, "fastest_reaction_by_r²SCAN+rVV10_at_400_C": {"equation": "TaCl₅ → TaCl₄* + Cl*", "doubts": ["Some of these results are doubtful; see the notes after them."], "sort": "scission of its Ta–Cl bond", "lengths_at_its_top_Å": {"Ta–Cl, parting": 3.07}, "bader_charge_of_the_gas's_atoms_at_its_end_e": -0.82, "reaction_energy_eV": {"r²SCAN+rVV10": -2.05, "rev-vdW-DF2": -1.32, "optB88-vdW": -1.35, "spread": "0.73 eV (36%)"}, "vibrations": "calculated", "log10_prefactor_per_second_at_400_C": 12.4, "notes_on_the_results": {"doubts": ["By r²SCAN+rVV10 at 400 °C its product mostly falls back, so its rate rests on the assumed further step, and would be higher if that is quicker, as when its parts move apart on the metal or one of them desorbs.", "Its reaction energy is that of a lower form of the product, to which no way was calculated."]}}}, "SiOCH": {"cell": "1.45 nm², 109 atoms before the gas, 1×1 k-points and 540 eV", "whole_molecule": {"held_by": "1 bond between its Ta and the face's O and 1 hydrogen bond between its Cl and the face's H", "shortest_distances_Å": {"its Ta to the face's O": 2.27, "its Cl to the face's H": 2.46}, "bader_charge_of_the_bound_molecule_e": -0.05, "binding_energy_eV": {"r²SCAN+rVV10": -0.98, "rev-vdW-DF2": -0.8, "optB88-vdW": -1.02, "HSE06-D3(BJ)": -1.08, "ωB97M-V": -1.06, "spread": "0.28 eV (29%)"}, "vibrations": "calculated", "desorption": {"log10_rate_constant_per_second": {"r²SCAN+rVV10": [9.2, 12.2], "rev-vdW-DF2": [10.9, 12.4, "at once"], "optB88-vdW": [8.9, 10.8, 12.0], "HSE06-D3(BJ)": [8.2, 10.3, 11.6], "ωB97M-V": [8.4, 10.4, 11.7]}}}, "fastest_reaction_by_r²SCAN+rVV10_at_400_C": {"equation": "O–H* + TaCl₅ → O–TaCl₄* + HCl", "sort": "exchange of its Cl with the face's O–H", "lengths_at_its_top_Å": {"O–H, parting": 1.34, "H–Cl, forming": 1.45, "Ta–O, forming": 2.02}, "reaction_energy_with_the_by_product_in_the_gas_eV": {"r²SCAN+rVV10": -0.38, "rev-vdW-DF2": -0.32, "optB88-vdW": -0.47, "HSE06-D3(BJ)": -0.54, "ωB97M-V": -0.5, "spread": "0.22 eV (58%)"}, "desorption_barrier_of_the_by_product_eV": {"r²SCAN+rVV10": 0.22, "rev-vdW-DF2": 0.15, "optB88-vdW": 0.23, "HSE06-D3(BJ)": 0.18, "ωB97M-V": 0.22, "spread": "0.08 eV (36%)"}, "vibrations": "calculated", "log10_prefactor_per_second_at_400_C": 12.8}}}, "inhibitor_on_the_clean_surfaces": {"Cu(111)": {"cell": "0.88 nm², 64 atoms before the gas, 4×4 k-points and 510 eV", "whole_molecule": {"held_by": "1 bond between its N and the face's Cu", "shortest_distances_Å": {"its N to the face's Cu": 2.21}, "bader_charge_of_the_bound_molecule_e": 0.06, "binding_energy_eV": {"r²SCAN+rVV10": -1.18, "rev-vdW-DF2": -0.86, "optB88-vdW": -0.96, "spread": "0.32 eV (27%)"}, "vibrations": "calculated", "desorption": {"log10_prefactor_per_second_at_400_C": 16.9, "log10_rate_constant_per_second": {"r²SCAN+rVV10": [6.8, 9.1, 10.5], "rev-vdW-DF2": [9.8, 11.4, 12.4], "optB88-vdW": [8.9, 10.7, 11.8], "spread": [3.0, 2.3, 1.9]}}}, "fastest_reaction_by_r²SCAN+rVV10_at_400_C": {"equation": "aniline → NHPh* + H*, by N–H scission", "doubts": ["Some of these results are doubtful; see the notes after them."], "sort": "scission of its N–H bond", "lengths_at_its_top_Å": {"N–H, parting": 1.62}, "bader_charge_of_the_gas's_atoms_at_its_end_e": -0.78, "vibrations": "calculated", "log10_prefactor_per_second_at_400_C": 12.7, "notes_on_the_results": {"doubts": ["By r²SCAN+rVV10 at 400 °C its H could return within a second, so its rate holds only if that H is carried off.", "Its reaction energy is that of a lower form of the product, to which no way was calculated."]}}, "other_reactions": [{"equation": "aniline → C₆H₆N* + H*, by C–H scission"}]}, "SiOCH": {"cell": "1.45 nm², 109 atoms before the gas, 1×1 k-points and 540 eV", "whole_molecule": {"held_by": "1 hydrogen bond between its N and the face's H and 1 hydrogen bond between its H and the face's O", "shortest_distances_Å": {"its N to the face's H": 1.87, "its H to the face's O": 2.24}, "bader_charge_of_the_bound_molecule_e": 0.06, "binding_energy_eV": {"r²SCAN+rVV10": -0.93, "rev-vdW-DF2": -0.91, "optB88-vdW": -1.13, "HSE06-D3(BJ)": -1.05, "ωB97M-V": -0.98, "spread": "0.22 eV (24%)"}, "vibrations": "calculated", "desorption": {"log10_rate_constant_per_second": {"r²SCAN+rVV10": [9.7, 11.4, 12.5], "rev-vdW-DF2": [9.9, 11.6, 12.6], "optB88-vdW": [7.8, 9.9, 11.2], "HSE06-D3(BJ)": [8.5, 10.5, 11.7], "ωB97M-V": [9.2, 12.2]}}}, "fastest_reaction_by_r²SCAN+rVV10_at_400_C": {"equation": "OH* + aniline → NHPh* + H₂O", "sort": "condensation of its N–H with the face's O–H group", "lengths_at_its_top_Å": {"N–H, parting": 1.3, "Si–O, parting": 1.95, "H–O, forming": 1.21, "Si–N, forming": 1.84}, "reaction_energy_with_the_by_product_in_the_gas_eV": {"r²SCAN+rVV10": 0.24, "rev-vdW-DF2": 0.23, "optB88-vdW": 0.06, "HSE06-D3(BJ)": 0.08, "ωB97M-V": 0.11, "spread": "0.18 eV (75%)"}, "desorption_barrier_of_the_by_product_eV": {"r²SCAN+rVV10": 0.45, "rev-vdW-DF2": 0.4, "optB88-vdW": 0.45, "HSE06-D3(BJ)": 0.42, "ωB97M-V": 0.41, "spread": "0.05 eV (11%)"}, "vibrations": "calculated and estimated", "log10_prefactor_per_second_at_400_C": 11.9}, "other_reactions": [{"equation": "aniline → NHPh* + H*, by N–H scission, opening one of the face's Si–O bonds", "notes_on_the_results": {"doubts": ["At 400 °C its product mostly falls back."]}}]}}, "inhibitor_layers": {"Cu(111)": {"form": "a layer of C₆H₆N from aniline, held by N–Cu bonds (aniline → C₆H₆N* + ½ H₂)", "height_Å": 6.4, "bonds_to_the_face": {"N–Cu": {"for_each_molecule": 2.0, "mean_Å": 2.04}}, "share_of_the_face_hidden_from_above": 1.0, "widest_opening_from_above_Å": 0.1, "widest_opening_with_one_missing_Å": 1.8, "energy_of_adding_the_first_eV": {"r²SCAN+rVV10": -0.46, "rev-vdW-DF2": -0.1, "optB88-vdW": -0.18, "spread": "0.36 eV (78%)"}, "loss_by_NH₃": {"equation": "C₆H₆N* + NH₃ → aniline + NH₂*", "doubts": ["Some of these results are doubtful; see the notes after them."], "reaction_energy_with_the_by_product_in_the_gas_eV": {"r²SCAN+rVV10": 0.38, "rev-vdW-DF2": 0.26, "optB88-vdW": 0.44, "spread": "0.18 eV (47%)"}, "vibrations": "calculated", "log10_rate_per_molecule_per_second": {"r²SCAN+rVV10": [-3.5, -2.1, -1.1], "rev-vdW-DF2": [-3.8, -2.3, -1.3], "optB88-vdW": [-3.4, -2.0, -1.1], "spread": [0.4, 0.3, 0.2]}, "notes_on_the_results": {"doubts": ["The layer is crowded, in that its weakest molecule gains 0.6 eV less than a lone one in r²SCAN+rVV10. Any one molecule's loss can relieve that, so a fast loss may only thin the layer."]}}, "notes_on_the_results": {"doubts": ["At 200 °C, with the inhibitor at 100 Pa and what it gives off at 0.1 Pa, this layer's free energy is about 1.2 eV a cell above that of the clean face, by r²SCAN+rVV10 and a lone molecule's thermal terms. So it would fill only with more of the inhibitor, or less of that gas."]}}, "SiOCH": {"form": "a layer of C₆H₆N and H from aniline, held by N–Si bonds, in which each molecule has opened one of the face's own bonds (aniline → C₆H₆N* + H*)", "doubts": ["Some of these results are doubtful; see the notes after them."], "height_Å": 5.3, "bonds_to_the_face": {"N–Si": {"for_each_molecule": 1.0, "mean_Å": 1.73}}, "hydrogen_bonds": {"the face's O–H to its N": {"for_each_molecule": 0.2, "mean_Å": 1.81}}, "share_of_the_face_hidden_from_above": 0.88, "widest_opening_from_above_Å": 2.2, "widest_opening_with_one_missing_Å": 3.1, "face's_protons_left_in_the_cell": {"O–H": 8}, "energy_of_adding_the_first_eV": {"r²SCAN+rVV10": -0.95, "rev-vdW-DF2": -0.88, "optB88-vdW": -1.04, "HSE06-D3(BJ)": -1.04, "ωB97M-V": -0.98, "spread": "0.16 eV (17%)"}, "notes_on_the_results": {"doubts": ["By r²SCAN+rVV10 this form wouldn't be taken up in 100 s at 100 Pa and then stay for a second, between 100 and 300 °C, so the layer may not form.", "Its first molecule's energy is -0.95 eV in r²SCAN+rVV10, where the separate calculation of its reactions on the clean face gave -0.54, at another site or in another pose or cell.", "The layer with a hole lies 0.5 eV above the best packing of as many molecules, and one of its face's atoms is 3.3 Å from its place on the clean face. So the hole may be more reactive than a site that was never filled."]}}}, "precursor_on_a_full_layer": {"Cu(111)": {"note": "These take the layer as given, though r²SCAN+rVV10 doesn't show it to stay at 400 or 550 °C.", "cell": "1.48 nm², with 212 atoms in the slab and its layer, 2×2 k-points and a cutoff of 510 eV", "whole_molecule": {"held_by": "no bond or hydrogen bond, going by distances", "shortest_distances_Å": {"its Cl to an inhibitor's H": 2.78}, "height_of_its_Ta_above_the_undisturbed_layer's_highest_heavy_atom_Å": 3.7, "bader_charge_of_the_bound_molecule_e": -0.14, "binding_energy_eV": {"r²SCAN+rVV10": -0.39, "rev-vdW-DF2": -0.36, "optB88-vdW": -0.53, "spread": "0.17 eV (44%)"}, "vibrations": "estimated", "desorption": {"log10_rate_constant_per_second": {"r²SCAN+rVV10": ["at once", "at once", "at once"], "rev-vdW-DF2": ["at once", "at once", "at once"], "optB88-vdW": [13.0, "at once", "at once"]}}}}, "SiOCH": "It wasn't calculated, since this layer isn't shown to stay at any of these temperatures, by any of the methods."}, "precursor_on_a_layer_with_one_molecule_missing": {"Cu(111)": {"note": "These take the layer as given, though r²SCAN+rVV10 doesn't show it to stay at 400 or 550 °C.", "cell": "1.48 nm², with 199 atoms in the slab and its layer, 2×2 k-points and a cutoff of 510 eV", "whole_molecule": {"held_by": "no bond or hydrogen bond, going by distances", "shortest_distances_Å": {"its Cl to an inhibitor's H": 2.89}, "height_of_its_Ta_above_the_undisturbed_layer's_highest_heavy_atom_Å": 3.3, "bader_charge_of_the_bound_molecule_e": -0.13, "binding_energy_eV": {"r²SCAN+rVV10": -0.46, "rev-vdW-DF2": -0.43, "optB88-vdW": -0.62, "spread": "0.19 eV (41%)"}, "vibrations": "estimated", "desorption": {"log10_rate_constant_per_second": {"r²SCAN+rVV10": ["at once", "at once", "at once"], "rev-vdW-DF2": ["at once", "at once", "at once"], "optB88-vdW": [12.0, 13.1, "at once"]}}}, "fastest_reaction_by_r²SCAN+rVV10_at_400_C": {"equation": "[C₆H₆N]* + TaCl₅ → Cl* + [C₆H₆N]TaCl₄, where the inhibitor's group is in square brackets", "doubts": ["Some of these results are doubtful; see the notes after them."], "sort": "an attack at the N that anchors the inhibitor, with a ligand going to the face's Cu", "lengths_at_its_top_Å": {"Ta–Cl, parting": 2.38, "Ta–N, forming": 3.02}, "reaction_energy_with_the_by_product_in_the_gas_eV": {"r²SCAN+rVV10": -0.77, "rev-vdW-DF2": -0.78, "optB88-vdW": -0.67, "spread": "0.11 eV (14%)"}, "vibrations": "estimated", "log10_prefactor_per_second_at_400_C": 12.8, "notes_on_the_results": {"doubts": ["Its saddle wasn't followed down to the reactants and the products.", "In the learned potential its products didn't keep the equation's bonds while they lay together on the surface, so only their energy apart is given."]}}}, "SiOCH": "It wasn't calculated, since this layer isn't shown to stay at any of these temperatures, by any of the methods."}, "comparison": {"about": "These are calculated steps on ideal slabs, and no forecast of whether or where a film grows, even where the methods agree. A rule that we built on such steps called 22 of 50 published cases of selective deposition rightly (44%), where always saying “no selectivity” gets 25. What follows comes from the same states as the rates above. The precursor's uptake is how often an empty site gains it for at least a second. Where the bound molecule stays that long, every collision is assumed to count, less any that a calculated saddle before that state turns back. Otherwise it's the collisions times the chance of its likeliest reaction that leaves its central atom there. It has a range where a product can fall back or carry that atom off, or where the whole molecule, if it ignored its neighbours, would fill most sites but leaves within a second, as the further step that uses that state up takes a second or no time. Where r²SCAN+rVV10 has a by-product leave within that second, its calculated exit is the further step, and gives no range. By our own criterion the inhibitor stays where a lone molecule takes the layer's form within 100 s at 100 Pa, and then can't return to the gas within a second. A form that loses an H to a metal, or an acidic one to a bare metallic nitride's N or a metal's adsorbed O (whose hop to the metal is assumed), stays instead unless it's over 0.2 eV uphill in free energy, with that H adsorbed or gone as H₂ at 0.1 Pa, and always where we lack the H's energy. The layer is then taken to be complete, unless heat removes one of its molecules, or takes one over the top of a scission on a metal (other than a β hydrogen's), within a second, which may only thin it, and the precursor then has no rate. Nor has it where a form that wouldn't last crosses such a top, or loses one of two fragments other than H, sooner than it returns to the gas. Otherwise, where no form stays the surface is taken to be clean, though a few molecules may still break there, and where only another form does, whose layer wasn't calculated, the precursor has no rate. A layer is full by our own cut-off on what a further molecule gains, and a missing molecule's site is as it was before the inhibitor came. Further bonds, cross-links and reactions of a molecule's leftover ligands are left out, and only a few sorts of loss were searched. A form that has given off a by-product is assumed not to return, though on a hydroxylated oxide it might, by taking a neighbouring OH's proton.", "the_inhibitor's_fate": {"Cu(111)": {"note": "These leave out its decomposition, which has no calculated rate.", "r²SCAN+rVV10": ["stays only if its by-product can't return", "doesn't stay", "doesn't stay"], "rev-vdW-DF2": ["doesn't stay", "doesn't stay", "doesn't stay"], "optB88-vdW": ["doesn't stay", "doesn't stay", "doesn't stay"]}, "SiOCH": {"r²SCAN+rVV10": ["doesn't stay by the paths that were found", "doesn't stay", "doesn't stay"], "rev-vdW-DF2": ["doesn't stay by the paths that were found", "doesn't stay", "doesn't stay"], "optB88-vdW": ["doesn't stay by the paths that were found", "doesn't stay", "doesn't stay"], "HSE06-D3(BJ)": ["doesn't stay by the paths that were found", "doesn't stay", "doesn't stay"], "ωB97M-V": ["doesn't stay by the paths that were found", "doesn't stay", "doesn't stay"]}}, "log10_of_the_precursor's_uptake_on_Cu(111)_over_that_on_SiOCH": {"without the inhibitor": {"r²SCAN+rVV10": [1.3, "-0.2 to 2.0", "-2.3 to 2.5"], "rev-vdW-DF2": ["-2.8 to 2.3", "-4.8 to 2.7", "-6.1 to 2.8"], "optB88-vdW": ["-4.2 to 0.6", "-6.0 to 1.3", "-7.1 to 1.6"], "spread": [5.5, 5.8, 4.8]}}, "at_400_C": {"the inhibitor": "By r²SCAN+rVV10, on Cu(111) the inhibitor doesn't stay, and on SiOCH it doesn't stay.", "without the inhibitor": "By r²SCAN+rVV10, on Cu(111) the precursor is taken up by reacting (TaCl₅ → TaCl₄* + Cl*), at about 10^2 s⁻¹, or at about 10^4 s⁻¹ if that product, which can fall back, is used up at once. On SiOCH the precursor is taken up by reacting (O–H* + TaCl₅ → O–TaCl₄* + HCl), at about 10^2 s⁻¹. Its calculated uptake is left undecided between the two by all 3 methods. It's over 1 s⁻¹ on both by r²SCAN+rVV10."}}, "run_times": {"about": "Measured hours of all the calculations that this pair draws on, most of which other records share. A card is a GPU.", "programs": ["dft", "dft", "PET-MAD-S 1.6.0", "dft-python", "simple-dftd3 1.7"], "r²SCAN+rVV10": {"core_hours": 970.3}, "rev-vdW-DF2": {"core_hours": 184.33}, "optB88-vdW": {"core_hours": 157.98}, "HSE06-D3(BJ)": {"core_hours": 5.05, "card_hours": 0.08}, "ωB97M-V": {"core_hours": 15.85, "card_hours": 0.16}, "searches, and other runs": {"core_hours": 583.95, "card_hours": 0.2}}}